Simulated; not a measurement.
{"formula": "CaBiIrO6", "space_group": "P-31c", "property": "electric field gradients and quadrupole couplings", "method": {"name": "r²SCAN", "program": "dft", "known_error": "These runs use the DFT code's usual PAW data, as the ground state did."}, "notes": ["Spin–orbit coupling is left out, which can move the gradients at and beside Bi and Ir. In our tests it moved some heavy elements' by next to nothing, and Bi's in Bi₂Se₃ by over half.", "The gradients are those of the magnetic state, whose order, uneven filling of the orbitals or slight distortion can give a site a gradient or an asymmetry that the structure's symmetry forbids. Where it makes a site's atoms differ, the largest is given. An NQR line leaves out the hyperfine field of that order, which would split it.", "The gradient at Ir depends on how its open d shell is filled, which spin–orbit coupling, left out here, can change. In our tests on four salts of Fe with nearly degenerate d orbitals, the splittings were mostly 1.6 to 3 times too large.", "The remaining notes are on the crystal's structure and ground state.", "Without a U, r²SCAN can turn an insulating oxide or halide with moments into a metal.", "The magnetic orders were compared without spin–orbit coupling, which is strong on Ir, and can change which is lowest.", "r²SCAN can give a metal moments that are too large, or that the real one lacks, and can choose the wrong order."], "caution": "Some of these results are doubtful; see the notes after them.", "values": {"sites": {"Ca": {"Vzz_1e21_V_per_m2": 2.06, "asymmetry": 0.04, "isotope": "43Ca", "quadrupole_coupling_size_MHz": 2.03, "highest_NQR_line_MHz": 0.435}, "Bi": {"Vzz_1e21_V_per_m2": 1.51, "asymmetry": 0.82, "Vzz_axis": "towards a neighbouring O", "isotope": "209Bi", "quadrupole_coupling_size_MHz": 15.4, "highest_NQR_line_MHz": 2.43}, "Ir": {"Vzz_1e21_V_per_m2": -3.0, "asymmetry": 0.55, "isotope": "191Ir", "quadrupole_coupling_size_MHz": 59.1, "highest_NQR_line_MHz": 31.0}, "O": {"Vzz_1e21_V_per_m2": 8.76, "asymmetry": 0.42, "isotope": "17O", "quadrupole_coupling_size_MHz": 5.42, "highest_NQR_line_MHz": 1.57}}}, "structure": {"cell": {"a": 5.536, "c": 8.996}, "sites": [["Ca", "2c", "1/3", "2/3", 0.25], ["Bi", "2b", 0, 0, 0], ["Ir", "2d", "2/3", "1/3", 0.25], ["O", "12i", 0.0494, 0.3801, 0.6293]], "relaxed_in": "r²SCAN", "starting_structure": "a calculated one from the Alexandria database"}, "ground_state": {"method": "r²SCAN", "program": "dft", "energy_above_hull_meV_per_atom": 101, "magnetic_order": "antiferromagnetic"}, "notes_on_the_results": {"notes": ["The gradients are for atoms at rest. Vzz is the tensor's principal value of largest size. A coupling is the size of eQVzz/h, for the isotope's tabulated quadrupole moment Q (Stone, IAEA, INDC(NDS)-0833, 2021, and for Bi arXiv:2503.19488).", "By Löwdin's projections in the DFT code, Bi's p orbital along the axis of Vzz holds 0.51 electrons, and the two across it 0.52 each on average. These counts move charge from anions to cations, so they compare only between sites with like neighbours, and to about 0.03 electron. In our tests an imbalance of under 0.2 electron followed the gradient poorly.", "The gradient at Ir is less sure than the known error says.", "At Ca, Ir and O, a coarser mesh of k-points may change the gradient by up to a quarter, or by 0.04 × 10²¹ V/m² where it is small.", "Where the asymmetry is near 1, Vzz's sign and axis say little.", "The remaining notes are on the crystal's structure and ground state.", "In its magnetic order, a distortion shifts atoms by up to 0.01 Å, which is averaged out in the structure that is given.", "We don't give the band gap with spin–orbit coupling, which is in doubt."]}, "run_times": {"this_property": ["r²SCAN single point with electric field gradients (36 atoms, 224 k-points, spin-polarised): 3.7 min on 16 vCPUs (Intel Xeon).", "r²SCAN single point with electric field gradients on a coarser k-mesh as a check (36 atoms, 120 k-points, spin-polarised): 52 s on 16 vCPUs (Intel Xeon).", "r²SCAN single point (36 atoms, 300 k-points, spin-polarised): 4.4 min on 16 vCPUs (AMD EPYC).", "Together these used 2.4 vCPU-hours."]}}